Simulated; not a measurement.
{"formula": "CaRh2Zn3", "space_group": "P6/mmm", "property": "orbital make-up of the electronic states", "method": {"name": "r²SCAN, with Löwdin's projections of the states", "program": "our DFT code", "known_error": "In our tests on 61 crystals, our DFT code and VASP agreed within 0.05 eV on a centre and 1 point on a share nine times in ten, but another choice of orbitals often changes a share by 10 to 60% of itself, and typically moves a centre by 0.1 eV, or by 0.3 for an early metal's d and 0.7 for a metal's p."}, "notes": ["Our DFT code projects the states on free atoms' orbitals, made orthogonal by Löwdin's method, and our own script averages over energy, so counts and shares are approximate.", "A shell's centre is the mean energy of the middle 80% of its filled states, over all its element's atoms, and its marks are the means around their 10% and 90% points. Its count includes its share of the bonds, so a formally empty shell has one too.", "In our tests against measurement (in arXiv:1505.05245 and arXiv:2007.11150), r²SCAN put the d states of Zn and Cd 1.6 to 3.2 eV too high.", "Energies are from the Fermi level, and states are counted down to −12 eV, or −17 for Zn 3d. A shell may have gaps between its marks, so its centre is a mean and needn't be a level. Weight in a distant band can pull a mark far out, and the centre too.", "Densities of states are of both spins, and are converged to about 5%, except beside narrow peaks and in dips. Those at the Fermi level are averaged over about 0.1 eV, so beside a steep edge they take in its tail.", "The rest of the states lies in shells that aren't named, such as most elements' outer s, or in no orbital, as between the atoms. Most metals' empty p shells aren't projected on, so their neighbours' counts and shares take in part of that weight.", "The empty d shell of Ca is projected on for the shares, and not for the counts.", "The d shell of Ca is wide enough to take in part of the neighbours' states, so its weight at the Fermi level can be too high."], "caution": "The crystal's structure or ground state is in some doubt; see the notes after the results.", "structure": {"cell": {"a": 5.394, "c": 4.015}, "sites": [["Ca", "1a", 0, 0, 0], ["Rh", "2c", "1/3", "2/3", 0], ["Zn", "3g", 0.5, 0, 0.5]], "relaxed_in": "r²SCAN", "starting_structure": "a calculated one from the Open Quantum Materials Database"}, "values": {"filled_shells": {"Rh 4d": {"electrons_per_atom": 8.9, "centre_eV": -1.96, "lower_mark_eV": -4.0, "upper_mark_eV": -0.6}, "Zn 3d": {"electrons_per_atom": 10.0, "centre_eV": -7.15, "lower_mark_eV": -7.6, "upper_mark_eV": -6.7}}, "states_at_the_fermi_level_per_eV_per_atom": 0.34, "mean_states_per_eV_per_atom_in_ranges_from_the_fermi_level": {"−1.5 to 0 eV": 0.85, "−0.3 to 0 eV": 0.67, "0 to 0.3 eV": 0.31, "0 to 1.5 eV": 0.42}, "shares_at_the_fermi_level_percent": {"Rh 4d": 54, "Ca 3d": 10, "Zn 3d": 1, "the rest": 35}, "states_at_the_fermi_level_per_eV_per_atom_of_its_element": {"Ca 3d": 0.19, "Rh 4d": 0.55, "Zn 3d": 0.01}}, "ground_state": {"method": "r²SCAN", "program": "our DFT code", "energy_above_hull_meV_per_atom": 41, "magnetic_order": "none"}, "notes_on_the_results": {"notes": ["Within 1.5 eV of the Fermi level the density of states, per eV and atom and averaged over about 0.1 eV, is highest (1.22) at −1.00 eV. Within 1.5 eV of the Fermi level it is lowest (0.26) at +0.45 eV.", "The remaining notes are on the crystal's structure and ground state.", "The crystal lies 41 meV per atom above another structure of this formula, one built by analogy with a form of CaRh₂Cd₃, in space group P6/mmm too but with its atoms arranged differently."]}, "run_times": {"this_property": ["Our DFT code, r²SCAN single point with density of states, 2 runs (6 atoms, 576 k-points, 3,136-point k-mesh for the density of states): 23 to 25 s each on 4 vCPUs (AMD EPYC).", "Of these, the runs added for the analysis of the shells (methods run: r²SCAN) used 92 vCPU-seconds.", "Of these, the runs added for the analysis of the Fermi level (methods run: r²SCAN) used 1.7 vCPU-minutes.", "A calculation may also rest on runs that weren't added for it."]}}